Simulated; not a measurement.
{"formula": "Sc3AlTe6", "space_group": "Cmc2_1", "property": "effective masses", "method": {"name": "r²SCAN+rVV10 without spin–orbit coupling or phonons, as the bare bands' conductivity masses, averaged over each edge's carriers at 300 K", "program": "The DFT code and BoltzTraP2 26.3.1", "known_error": "In our tests against HSE06 with spin–orbit coupling, r²SCAN's mean masses were 8% off for the electrons of 12 semiconductors and 13% off for the holes of nine, which were mostly too light."}, "notes": ["A carrier's mass is the harmonic mean over directions.", "The distance to the next band is the least at one k-point, among the states within 0.1 eV of the edge.", "Spin–orbit coupling on its heavy atoms can change the masses markedly.", "Coordinates of k are in the reciprocal axes of the conventional cell.", "The remaining notes are on the crystal's structure and ground state.", "Without spin–orbit coupling, a narrow gap in r²SCAN+rVV10 of a compound of Sb, Te, Hg or Tl can be too wide as well as too narrow."], "values": {"electron_mass_mₑ": 0.82, "electron_masses_by_direction_mₑ": {"along a": 0.46, "along b": 1.2, "along c": 1.5}, "electron_density_of_states_mass_mₑ": 1.6, "effective_density_of_conduction_states_at_300_K_per_cm3": 5.3e+19, "conduction_bottom_at": "zone-boundary point k = (0, 1, 0)", "distance_to_the_next_conduction_band_eV": 0.01, "hole_mass_mₑ": 0.54, "hole_masses_by_direction_mₑ": {"along a": 0.23, "along c": 1.1, "along b": 3.0}, "hole_density_of_states_mass_mₑ": 0.9, "effective_density_of_valence_states_at_300_K_per_cm3": 2.1e+19, "valence_top_at": "zone-boundary point k = (0, 1, 0)", "distance_to_the_next_valence_band_eV": 0.17}, "structure": {"cell": {"a": 11.592, "b": 14.324, "c": 6.958}, "sites": [["Sc", "4a", 0, 0.0934, 0], ["Sc", "8b", 0.1811, 0.4038, 0.1081], ["Al", "4a", 0, 0.2921, 0.6408], ["Te", "4a", 0, 0.2798, 0.2681], ["Te", "4a", 0, 0.4605, 0.7932], ["Te", "8b", 0.1644, 0.0384, 0.3017], ["Te", "8b", 0.1728, 0.2245, 0.8347]], "relaxed_in": "r²SCAN+rVV10", "starting_structure": "a calculated one from the Alexandria database"}, "ground_state": {"method": "r²SCAN+rVV10", "program": "dft", "energy_above_hull_meV_per_atom": 104, "magnetic_order": "none"}, "run_times": {"this_property": ["r²SCAN+rVV10 single point with band energies, 6 runs (20 atoms, 48 k-points): from 22 s (bands at 24 k-points) to 3.6 min (bands at 252 k-points) on 16 vCPUs (Intel Xeon), summing to 14 min.", "BoltzTraP2, band interpolation and Boltzmann transport (20 atoms, 8 bands, 644 irreducible k-points): 9 s on 4 vCPUs (Intel Xeon).", "Together these used 3.6 vCPU-hours."]}}